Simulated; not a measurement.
{"formula": "K2MnSn3O8", "space_group": "R3m", "property": "relaxed structure and formation energy", "method": {"name": "r²SCAN+U (U = 1.7 eV on Mn)", "program": "dft", "known_error": "On oxides and halides with a U in our tests, it missed measured formation enthalpies by 0.03 eV per atom and volumes by 1% on average. Its competing phases and elements may have used any of our builds. Put on one zero, their energies agreed within 0.13 meV per atom in nine of ten, but about one magnetic run in fifty ended in another state."}, "notes": ["A learned potential took the relaxation's first steps, and DFT finished it. No distortion of lower symmetry was looked for, except any that an order of spins or orbitals brings, so the crystal may be unstable against one.", "The values with spin–orbit coupling rest on a further run, with no atom moved and the spins started along c. All the others leave it out.", "The hull is built from a list of measured and predicted phases of these elements, in the same method. Most of those were relaxed by a learned potential and then loosely by DFT, which in a few left the potential's cell as it was.", "The energies of the metals with a U, and of O₂, F₂ and Cl₂, each have a shift that is fitted to measured formation enthalpies.", "A label such as K1 counts that element's sites, in the structure's order.", "The formation energy is relative to bcc K, Mn's fitted energy, grey Sn and O₂'s fitted energy.", "Our list of phases has no other structure of this formula, so none was compared.", "Its gap is called direct or indirect in the zone of the magnetic cell, which is twice as large as the crystal's primitive cell and folds its bands.", "In our tests on oxides of divalent Mn or Ni, the gap in r²SCAN with a U was mostly too narrow, by up to 1.8 eV.", "r²SCAN+U can choose the wrong magnetic order, or give one to a crystal that really has none."], "values": {"formation_energy_eV_per_atom": -1.943, "energy_above_hull_meV_per_atom": 29, "band_gap_eV": 1.28, "gap_is_direct": true, "least_direct_gap_eV": 1.28, "density_g_per_cm3": 4.48, "volume_Å3_per_atom": 16.33, "magnetic_order": "antiferromagnetic", "kind_of_order_is_decided_in_this_method": true, "net_moment_μB_per_formula_unit": 0.0, "formation_energy_with_spin_orbit_eV_per_atom": -1.938, "band_gap_with_spin_orbit_eV": 1.28, "dimensions_of_bonding": 3, "is_polar": true, "nearest_neighbours_Å": {"Sn–O": 2.07, "Mn–O": 2.1, "K–O": 2.58}, "neighbours": {"K1": "6 O (3 at 2.76 and 3 at 2.85 Å)", "K2": "4 O (1 at 2.58 and 3 at 2.65 Å) [KO₄, with angles of 77 and 134°]", "Mn": "6 O (3 at 2.10 and 3 at 2.36 Å) [MnO₆ octahedron, uneven bonds, angles 80 to 109°]", "Sn": "6 O at 2.07 to 2.14 Å [SnO₆ octahedron, angles 81 to 99°]", "O1": "3 Sn at 2.14 Å and 1 K at 2.58 Å", "O2": "3 Sn at 2.13 Å", "O3": "2 Sn at 2.07 Å (101° apart), 1 Mn at 2.36 Å and 2 K at 2.65 and 2.85 Å", "O4": "2 Sn at 2.08 Å, 1 Mn at 2.10 Å and 1 K at 2.76 Å"}, "shortest_distances_of_other_pairs_Å": {"Sn–Sn": 3.17, "Mn–Sn": 3.21, "K–Mn": 3.23, "K–K": 3.7, "K–Sn": 3.73}, "lowest_mixture_of_other_formulas": [{"formula": "K2Sn3O7", "space_group": "Pnma", "share_of_atoms": 0.857, "formation_energy_eV_per_atom": -1.972, "structure_is_from": "the Materials Project"}, {"formula": "MnO", "space_group": "Fm-3m", "share_of_atoms": 0.143, "formation_energy_eV_per_atom": -1.97, "structure_is_from": "the Materials Project"}], "energy_above_that_mixture_meV_per_atom": 29}, "structure": {"cell": {"a": 6.365, "c": 19.548}, "sites": [["K", "3a", 0, 0, 0], ["K", "3a", 0, 0, 0.3537], ["Mn", "3a", 0, 0, 0.5187], ["Sn", "9b", 0.1659, 0.8341, 0.8327], ["O", "3a", 0, 0, 0.2218], ["O", "3a", 0, 0, 0.7772], ["O", "9b", 0.16, 0.84, 0.1144], ["O", "9b", 0.1791, 0.8209, 0.5556]], "relaxed_in": "r²SCAN+U (U = 1.7 eV on Mn)", "before_relaxation": {"source": "a calculated one from the Alexandria database", "space_group": "R3m", "cell": {"a": 6.45, "c": 19.795}, "sites": [["K", "3a", 0, 0, 0], ["K", "3a", 0, 0, 0.3537], ["Mn", "3a", 0, 0, 0.5177], ["Sn", "9b", 0.1658, 0.8342, 0.833], ["O", "3a", 0, 0, 0.2224], ["O", "3a", 0, 0, 0.7769], ["O", "9b", 0.1605, 0.8395, 0.1143], ["O", "9b", 0.1786, 0.8214, 0.556]]}}, "notes_on_the_results": {"notes": ["Through its 6 O, Mn shares edges with 6 Sn. Through its 6 O, Sn shares edges with 2 Mn and 4 Sn. That count leaves out K.", "The relaxed crystal is itself among the listed phases, one from Alexandria.", "Occupations of the d shells' natural orbitals, out of 1 for each spin, with U = 1.7 eV on Mn: Mn, majority 1.00 × 2, 0.99 × 3 and minority 0.09 × 2, 0.03 × 3."]}, "run_times": {"relaxation_and_ground_state": ["The learned potential PET-OMat, first guess at the structure, which DFT may not use (14 atoms): 13 s on 4 vCPUs (AMD EPYC).", "r²SCAN+U single point, 6 runs (spin-polarised): from 17 s (14 atoms, 50 k-points, light settings) to 57 s (14 atoms, 200 k-points) on 4 vCPUs (Intel Xeon), summing to 3.1 min.", "r²SCAN+U single point, 3 runs (28 atoms, spin-polarised): from 16 s (32 k-points, light settings) to 51 s (100 k-points) on 16 vCPUs (Intel Xeon), summing to 84 s.", "r²SCAN+U relaxation (14 atoms, 50 k-points, spin-polarised, 5 steps): 14 s on 16 vCPUs (Intel Xeon).", "r²SCAN+U single point with band energies, 3 runs (28 atoms, spin-polarised): from 15 s (15 k-points, bands at 9 k-points) to 92 s (100 k-points, bands at 51 k-points) on 16 vCPUs (Intel Xeon), summing to 2.8 min.", "r²SCAN+U+SOC single point with band energies (28 atoms, 15 k-points, bands at 9 k-points): 50 s on 16 vCPUs (Intel Xeon).", "Together these used 97 vCPU-minutes."]}}